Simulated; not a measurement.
{"formula": "HfNi3Zn9", "space_group": "C2/m", "property": "plasma frequency and Fermi velocity", "method": {"name": "r²SCAN", "program": "The DFT code and BoltzTraP2 26.3.1", "known_error": "In our tests on 28 metals, its plasma frequencies missed the measured ones by 13% in the median and were mostly too high, most of all in the magnets Fe and FeSn, at 1.7 and 2.6 times the measured."}, "notes": ["BoltzTraP2 interpolated the bands from 7572 irreducible k-points. The sums over the Fermi surface are at 300 K, without spin–orbit coupling. The plasma frequency is Drude's, unscreened. All electrons are taken to have one mean free path λ, which isn't calculated. Correlations that make electrons heavier are left out."], "structure": {"cell": {"a": 4.911, "b": 11.899, "c": 6.449, "beta": 111.65}, "sites": [["Hf", "2a", 0, 0, 0], ["Ni", "2c", 0, 0, 0.5], ["Ni", "4e", 0.25, 0.25, 0], ["Zn", "2d", 0, 0.5, 0.5], ["Zn", "8j", 0.1083, 0.3911, 0.2113], ["Zn", "8j", 0.1541, 0.1746, 0.3364]], "relaxed_in": "r²SCAN", "starting_structure": "a calculated one from the Alexandria database"}, "values": {"plasma_frequency_eV": 3.75, "rms_fermi_velocity_1e5_m_per_s": 4.5, "resistivity_times_mean_free_path_1e-16_ohm_m2": 16.9, "lowest_plasma_frequency_eV": 3.46, "highest_plasma_frequency_eV": 4.07, "resistivity_times_mean_free_path_along_best_axis_1e-16_ohm_m2": 14.9, "resistivity_times_mean_free_path_along_worst_axis_1e-16_ohm_m2": 18.8}, "ground_state": {"method": "r²SCAN", "program": "dft", "energy_above_hull_meV_per_atom": 20, "magnetic_order": "none"}, "notes_on_the_results": {"notes": ["The plasma frequency is 4.07 eV along c, 3.69 along b and 3.46 normal to the bc plane, with a root mean square of 3.75. On their own k-mesh, these sums have 0.36 states per eV and atom at the Fermi level.", "The resistivity times λ is 14.9 × 10⁻¹⁶ Ω m² along c, 17.4 along b and 18.8 normal to the bc plane, with a harmonic mean of 16.9."]}, "run_times": {"this_property": ["r²SCAN single point with band energies, 14 runs (13 atoms, 324 k-points): from 23 s (bands at 138 k-points) to 70 s (bands at 1,515 k-points) on 16 vCPUs, summing to 10 min.", "BoltzTraP2, band interpolation and Boltzmann transport, 4 runs (13 atoms, 6 bands): from 5 s (138 irreducible k-points) to 58 s (2,682 irreducible k-points) on 4 vCPUs (AMD EPYC), summing to 79 s.", "BoltzTraP2, band interpolation and Boltzmann transport (13 atoms, 6 bands, 7,572 irreducible k-points): 2.6 min on 32 vCPUs (AMD EPYC).", "Together these used 4.3 vCPU-hours."]}}